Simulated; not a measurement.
{"series": "Capture at the levels of Te_O in α-quartz SiO₂", "what_changes": "the charge", "about": "These values are gathered from the members' own records, and the series may have further members that aren't given here. A pair of members is compared in the methods that have both. The methods disagree on it if two put it in opposite orders, each by more than any stated margin, and it's otherwise too close to tell if one is within that margin. Signs are counted likewise. A percentage is null where the mean size is within the margin. Agreement between methods doesn't show that they're right.", "quantities": [{"quantity": "the level above the valence band, in eV", "methods_and_checks": ["DFT, in supercells of 120 to 224 sites, with the screened hybrid HSE06, r²SCAN with 1/ε∞ of exact exchange (DD-r²SCAN), the middle-range hybrid HISS and plain r²SCAN. Each has its own band edges and its own curves, along the line between the two charges' minima. A small v is a vacancy. HSE06's levels passed their lab check, missing 55 measured ones, mostly in Si, Ge and GaN, by 0.13 eV on average (10% of the gap), while HISS's and r²SCAN's failed it. HSE06's differences within a host missed by 0.14 eV, nearly their own mean size, its only three in oxides were about 0.4 eV too shallow, and no gate oxide or silicon nitride was checked."], "members": [{"member": "(+3/+2)", "note": "Its own record has further notes. In Te_O(+3), Te has left its site. It's outside the gap in r²SCAN.", "HSE06": 0.63, "DD-r²SCAN": 1.98, "HISS": 1.21, "r²SCAN": -0.27}, {"member": "(+1/0)", "note": "Its own record has further notes.", "HSE06": 2.86, "DD-r²SCAN": 4.49, "HISS": 3.51, "r²SCAN": 2.06}], "agreement": {"margin": 0.03, "all methods": {"on_each_pair's_order": {"disagree": 0}}, "DD-r²SCAN against HSE06": {"on_each_member's_sign": {"disagree": 0}, "on_each_pair's_order": {"disagree": 0}, "mean_difference": 1.49, "mean_absolute_difference_as_percent_of_the_mean_size": 85.4, "mean_absolute_difference_in_changes_between_members_as_percent_of_their_mean_size": 12.6}, "HISS against HSE06": {"on_each_member's_sign": {"disagree": 0}, "on_each_pair's_order": {"disagree": 0}, "mean_difference": 0.615, "mean_absolute_difference_as_percent_of_the_mean_size": 35.2, "mean_absolute_difference_in_changes_between_members_as_percent_of_their_mean_size": 3.1}, "r²SCAN against HSE06": {"on_each_pair's_order": {"disagree": 0}, "mean_difference": -0.85, "mean_absolute_difference_as_percent_of_the_mean_size": 48.7, "mean_absolute_difference_in_changes_between_members_as_percent_of_their_mean_size": 4.5}}}, {"quantity": "the mean of the two charges' relaxation energies, in eV", "methods_and_checks": ["DFT, in supercells of 120 to 224 sites, with the screened hybrid HSE06, r²SCAN with 1/ε∞ of exact exchange (DD-r²SCAN), the middle-range hybrid HISS and plain r²SCAN. Each has its own band edges and its own curves, along the line between the two charges' minima. A small v is a vacancy. These missed their lab check: 20 in HSE06, mostly in GaN, were too large by 0.17 eV on average (53% of their mean), as an offset and not a factor, though changes within a host were good to 28%."], "members": [{"member": "(+3/+2)", "note": "Its own record has further notes. In Te_O(+3), Te has left its site. r²SCAN's rests on an extended curve.", "HSE06": 2.06, "DD-r²SCAN": 2.37, "HISS": 2.29, "r²SCAN": 1.87}, {"member": "(+1/0)", "note": "Its own record has further notes.", "HSE06": 0.94, "DD-r²SCAN": 0.98, "HISS": 0.97, "r²SCAN": 0.91}], "agreement": {"margin": 0.03, "all methods": {"on_each_member's_sign": {"disagree": 0}, "on_each_pair's_order": {"disagree": 0}}, "DD-r²SCAN against HSE06": {"on_each_member's_sign": {"disagree": 0}, "on_each_pair's_order": {"disagree": 0}, "mean_difference": 0.175, "mean_absolute_difference_as_percent_of_the_mean_size": 11.7, "mean_absolute_difference_in_changes_between_members_as_percent_of_their_mean_size": 24.1}, "HISS against HSE06": {"on_each_member's_sign": {"disagree": 0}, "on_each_pair's_order": {"disagree": 0}, "mean_difference": 0.13, "mean_absolute_difference_as_percent_of_the_mean_size": 8.7, "mean_absolute_difference_in_changes_between_members_as_percent_of_their_mean_size": 17.9}, "r²SCAN against HSE06": {"on_each_member's_sign": {"disagree": 0}, "on_each_pair's_order": {"disagree": 0}, "mean_difference": -0.11, "mean_absolute_difference_as_percent_of_the_mean_size": 7.3, "mean_absolute_difference_in_changes_between_members_as_percent_of_their_mean_size": 14.3}}}, {"quantity": "the classical barrier to capturing a hole, in eV, where the level is in the gap and the curves give one under 2.5", "methods_and_checks": ["DFT, in supercells of 120 to 224 sites, with the screened hybrid HSE06, r²SCAN with 1/ε∞ of exact exchange (DD-r²SCAN), the middle-range hybrid HISS and plain r²SCAN. Each has its own band edges and its own curves, along the line between the two charges' minima. A small v is a vacancy. These missed their lab check: half of 16 in HSE06 were 0.12 to 2.3 eV where the measured activation energy is under 0.09, so a high one doesn't show that the real capture is slow."], "members": [{"member": "(+3/+2)", "note": "Its own record has further notes. In Te_O(+3), Te has left its site. DD-r²SCAN's rests on an extended curve.", "DD-r²SCAN": 0.01}, {"member": "(+1/0)", "note": "Its own record has further notes."}]}]}